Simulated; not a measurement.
{"formula": "Ba2ZnB2S6", "space_group": "C2/m", "property": "orbital make-up of the electronic states", "method": {"name": "r²SCAN, with Löwdin's projections of the states", "program": "our DFT code", "known_error": "In our tests on 61 crystals, our DFT code and VASP agreed within 0.05 eV on a centre and 1 point on a share nine times in ten, but another choice of orbitals often changes a share by 10 to 60% of itself, and typically moves a centre by 0.1 eV, or by 0.3 for an early metal's d and 0.7 for a metal's p."}, "notes": ["Our DFT code projects the states on free atoms' orbitals, made orthogonal by Löwdin's method, and our own script averages over energy, so counts and shares are approximate.", "A shell's centre is the mean energy of the middle 80% of its filled states, over all its element's atoms, and its marks are the means around their 10% and 90% points. Its count includes its share of the bonds, so a formally empty shell has one too.", "In our tests against measurement (in arXiv:1505.05245 and arXiv:2007.11150), r²SCAN put the d states of Zn and Cd 1.6 to 3.2 eV too high.", "Energies are from the valence-band top, and states are counted down to −17 eV. A shell may have gaps between its marks, so its centre is a mean and needn't be a level. Weight in a distant band can pull a mark far out, and the centre too.", "The shares of the highest filled and the lowest empty state are means over any states that are degenerate with them. Those within 0.3 eV can differ, since a flatter band nearby can outweigh that state.", "The empty d shell of Ba is projected on for the shares, and not for the counts.", "The d shell of Ba is wide enough to take in part of the neighbours' states, so its weight in the filled states can be too high.", "These states are calculated without spin–orbit coupling, which would split Ba 5p.", "The remaining notes are on the crystal's structure and ground state.", "The gap in r²SCAN is typically 20 to 30% too narrow, by our tests."], "caution": "Some of these results are doubtful; see the notes after them.", "values": {"filled_shells": {"Ba 5p": {"electrons_per_atom": 6.0, "centre_eV": -12.19, "lower_mark_eV": -13.0, "upper_mark_eV": -11.7}, "Zn 3d": {"electrons_per_atom": 10.0, "centre_eV": -6.75, "lower_mark_eV": -7.1, "upper_mark_eV": -6.2}, "B 2p": {"electrons_per_atom": 2.3, "centre_eV": null, "lower_mark_eV": null, "upper_mark_eV": -2.5}, "S 3p": {"electrons_per_atom": 4.9, "centre_eV": -2.41, "lower_mark_eV": -5.7, "upper_mark_eV": -0.7}}, "shares_within_0.3_eV_of_the_valence_band_top_percent": {"S 3p": 93, "Ba 5d": 3, "Zn 3d": 1, "B 2p": 1, "the rest": 2}, "shares_within_0.3_eV_of_the_conduction_band_bottom_percent": {"B 2p": 34, "S 3p": 17, "Ba 5d": 9, "the rest": 40}, "shares_of_the_highest_filled_state_percent": {"S 3p": 97, "Ba 5d": 1, "the rest": 1}, "shares_of_the_lowest_empty_state_percent": {"B 2p": 32, "S 3p": 16, "Ba 5d": 12, "the rest": 40}}, "structure": {"cell": {"a": 11.6, "b": 6.363, "c": 7.447, "beta": 115.45}, "sites": [["Ba", "4i", 0.1999, 0, 0.7003], ["Zn", "2a", 0, 0, 0], ["B", "4i", 0.4537, 0, 0.2274], ["S", "4i", 0.2869, 0, 0.171], ["S", "8j", 0.0444, 0.2536, 0.2702]], "relaxed_in": "r²SCAN", "starting_structure": "a calculated one from the Alexandria database"}, "ground_state": {"method": "r²SCAN", "program": "our DFT code", "energy_above_hull_meV_per_atom": 91, "magnetic_order": "none"}, "notes_on_the_results": {"notes": ["Part of B 2p lies far down, among the s bands, which pull its lower mark down to −12.9 eV, and can pull its centre too, which comes out at −6.58 eV, so neither is given as a value.", "The highest energy at which Ba 5p holds most of the states is −11.51 eV, and the next band begins 3.90 eV above that.", "The rest of the states lies in shells that aren't named, such as most elements' outer s, or in no orbital, as between the atoms. At the conduction-band bottom it is so large that the named shells are a poor description. Most metals' empty p shells aren't projected on, so their neighbours' counts and shares take in part of that weight."]}, "run_times": {"this_property": ["Our DFT code, r²SCAN single point with density of states, 2 runs (11 atoms, 100 k-points, 1,089-point k-mesh for the density of states): 26 to 38 s each on 16 vCPUs (AMD EPYC).", "Of these, the runs added for the analysis of the shells (methods run: r²SCAN) used 10 vCPU-minutes.", "Of these, the runs added for the analysis of the band edges (methods run: r²SCAN) used 6.9 vCPU-minutes.", "A calculation may also rest on runs that weren't added for it."]}}